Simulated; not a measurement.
{"formula": "NaTlCaCl6", "space_group": "P-31c", "property": "orbital make-up of the electronic states", "method": {"name": "r²SCAN+rVV10, with Löwdin's projections of the states", "program": "our DFT code", "known_error": "In our tests on 61 crystals, our DFT code and VASP agreed within 0.05 eV on a centre and 1 point on a share nine times in ten, but another choice of orbitals often changes a share by 10 to 60% of itself, and typically moves a centre by 0.1 eV, or by 0.3 for an early metal's d and 0.7 for a metal's p."}, "notes": ["Our DFT code projects the states on free atoms' orbitals, made orthogonal by Löwdin's method, and our own script averages over energy, so counts and shares are approximate.", "A shell's centre is the mean energy of the middle 80% of its filled states, over all its element's atoms, and its marks are the means around their 10% and 90% points. Its count includes its share of the bonds, so a formally empty shell has one too.", "Energies are from the valence-band top, and states are counted down to −17 eV. A shell may have gaps between its marks, so its centre is a mean and needn't be a level. Weight in a distant band can pull a mark far out, and the centre too.", "The shares of the highest filled and the lowest empty state are means over any states that are degenerate with them. Those within 0.3 eV can differ, since a flatter band nearby can outweigh that state.", "The rest of the states lies in shells that aren't named, such as most elements' outer s, or in no orbital, as between the atoms. Most metals' empty p shells aren't projected on, so their neighbours' counts and shares take in part of that weight.", "The empty d shell of Ca is projected on for the shares, and not for the counts.", "The d shell of Ca is wide enough to take in part of the neighbours' states, so its weight in the filled states can be too high.", "These states are calculated without spin–orbit coupling, which would split Tl 6p.", "The remaining notes are on the crystal's structure and ground state.", "The gap of a halide in r²SCAN+rVV10 is typically 25 to 35% too narrow, by our tests."], "values": {"filled_shells": {"Tl 6s": {"electrons_per_atom": 1.0, "centre_eV": -5.52, "lower_mark_eV": -12.4, "upper_mark_eV": -4.9}, "Tl 6p": {"electrons_per_atom": 1.3, "centre_eV": null, "lower_mark_eV": null, "upper_mark_eV": -1.9}, "Cl 3p": {"electrons_per_atom": 5.6, "centre_eV": -1.08, "lower_mark_eV": -2.5, "upper_mark_eV": -0.2}}, "shares_within_0.3_eV_of_the_valence_band_top_percent": {"Cl 3p": 98, "Ca 3d": 1, "the rest": 1}, "shares_within_0.3_eV_of_the_conduction_band_bottom_percent": {"Cl 3p": 46, "Tl 6s": 45, "Ca 3d": 2, "the rest": 6}, "shares_of_the_highest_filled_state_percent": {"Cl 3p": 100}, "shares_of_the_lowest_empty_state_percent": {"Tl 6s": 41, "Cl 3p": 39, "Ca 3d": 2, "the rest": 18}}, "structure": {"cell": {"a": 6.785, "c": 12.031}, "sites": [["Na", "2b", 0, 0, 0], ["Tl", "2c", "1/3", "2/3", 0.25], ["Ca", "2d", "2/3", "1/3", 0.25], ["Cl", "12i", 0.0138, 0.3553, 0.1265]], "relaxed_in": "r²SCAN+rVV10", "starting_structure": "a calculated one from the Alexandria database"}, "ground_state": {"method": "r²SCAN+rVV10", "program": "our DFT code", "energy_above_hull_meV_per_atom": 8, "magnetic_order": "none"}, "notes_on_the_results": {"notes": ["Part of Tl 6p lies far down, among the s bands, which pull its lower mark down to −13.5 eV, and can pull its centre too, which comes out at −6.46 eV, so neither is given as a value."]}, "run_times": {"this_property": ["Our DFT code, r²SCAN+rVV10 single point with density of states, 2 runs (18 atoms, 75 k-points, 500-point k-mesh for the density of states): 39 to 45 s each on 16 vCPUs (Intel Xeon).", "Of these, the runs added for the analysis of the shells (methods run: r²SCAN+rVV10) used 12 vCPU-minutes.", "Of these, the runs added for the analysis of the band edges (methods run: r²SCAN+rVV10) used 10 vCPU-minutes.", "A calculation may also rest on runs that weren't added for it."]}}